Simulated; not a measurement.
{"formula": "Sr2CuAu3Al4", "space_group": "P-4m2", "property": "Mössbauer parameters", "of": {"nucleus": "197Au"}, "method": {"name": "r²SCAN", "program": "dft", "known_error": "Those of linear gold(I) were 11 to 38% too small, and those of square-planar gold(III) up to 1.9 mm/s off, most of all where the measured one is near zero."}, "notes": ["Spin–orbit coupling is left out, which can move the gradients at and beside Au. In our tests it moved some heavy elements' by next to nothing, and Bi's in Bi₂Se₃ by over half.", "The line was fitted to shifts from −1.47 to +2.45 mm/s, so one outside that range may be further off."], "caution": "Some of these results are doubtful; see the notes after them.", "structure": {"cell": {"a": 4.445, "c": 10.506}, "sites": [["Sr", "2g", 0, 0.5, 0.2456], ["Cu", "1a", 0, 0, 0], ["Au", "1b", 0.5, 0.5, 0], ["Au", "2g", 0, 0.5, 0.6323], ["Al", "1c", 0.5, 0.5, 0.5], ["Al", "1d", 0, 0, 0.5], ["Al", "2g", 0, 0.5, 0.8818]], "relaxed_in": "r²SCAN", "starting_structure": "a calculated one from the Alexandria database"}, "values": {"sites": {"Au1": {"isomer_shift_mm_per_s": null, "quadrupole_splitting_mm_per_s": 0.89, "Vzz_1e21_V_per_m2": 8.36, "asymmetry": 0, "Vzz_axis": "along c"}, "Au2": {"isomer_shift_mm_per_s": null, "quadrupole_splitting_mm_per_s": 0.21, "Vzz_1e21_V_per_m2": 1.99, "asymmetry": 0.26, "Vzz_axis": "along c (towards a neighbouring Al)"}}}, "ground_state": {"method": "r²SCAN", "program": "dft", "energy_above_hull_meV_per_atom": 31, "magnetic_order": "none"}, "notes_on_the_results": {"notes": ["The parameters are for atoms at rest. Velocities are for the γ ray of 77.3 keV. The splitting has the sign of eQVzz, for the ground level's tabulated quadrupole moment Q of +547 mb (Stone, IAEA, INDC(NDS)-0833, 2021). A site's number counts its element's sites in the structure's order.", "At Au1 the isomer shift comes out as +5.11 mm/s.", "At Au2 the isomer shift comes out as +5.61 mm/s.", "At Au2, a coarser mesh of k-points changes the quadrupole splitting by 0.02 mm/s.", "By Löwdin's projections in the DFT code, Au1's d orbitals hold 9.59 electrons, and dxy + dx²−y² − (dxz + dyz)/2 − dz² is −0.01, with z along the axis of Vzz; Au2's d orbitals hold 9.56 electrons, and dxy + dx²−y² − (dxz + dyz)/2 − dz² is −0.01, with z along the axis of Vzz. These counts move charge from anions to cations, so they compare only between sites with like neighbours, and to about 0.03 electron. A positive imbalance makes Vzz more positive, but uneven p orbitals, which aren't counted, often outweigh it.", "The isomer shift is against a source in Pt, from the density at the nucleus by a straight line that is fitted to the measured shifts of 12 sites. It misses those by nearly a fifth of their range, so the shift isn't given as a value."]}, "run_times": {"this_property": ["r²SCAN single point with electric field gradients (10 atoms, 1,960 k-points): 78 s on 4 vCPUs (Intel Xeon).", "r²SCAN single point with electric field gradients on a coarser k-mesh as a check (10 atoms, 968 k-points): 90 s on 4 vCPUs (Intel Xeon).", "r²SCAN single point (10 atoms, 432 k-points): 41 s on 4 vCPUs (AMD EPYC).", "Together these used 14 vCPU-minutes."]}}